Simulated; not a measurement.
{"property": "binding energies and charge levels of a defect pair", "host": "zinc-blende GaP", "formula": "GaP", "space_group": "F-43m", "defect": "Cd on a site of Ga next to Zn on a site of Ga", "symbol": "Cd_Ga–Zn_Ga", "method": "The defects' values and the gaps are calculated by DFT, and not measured. The main ones are the hybrid HSE06's, with r²SCAN's beside them where those were obtained. The program is the DFT code, a plane-wave PAW code, at 420 eV, with one mean-value k-point in each supercell. In every functional the cell is held at r²SCAN's lattice, and the host's sites and the distances between them are r²SCAN's. At each charge r²SCAN relaxed many starts in the small cell (sites, bonds made or broken, spins and random moves), and the best of those in the main cell. HSE06 then relaxed the best few at the charges that might be stable, with further starts where a carrier might settle on one atom. In the main cell the lowest states' energies add r²SCAN's change from that k-point to a 2×2×2 mesh. Charged cells have Kumagai and Oba's correction (Phys. Rev. B 89, 195205), by our own code, with the static permittivity. Band edges are the perfect crystal's in the same functional, a hybrid's from a coarse mesh plus r²SCAN's change to a fine one, and they aren't shifted to the measured gap. As a check of the size, r²SCAN's lowest structures were relaxed again in the large cell. There is no spin–orbit coupling, dispersion term or vibrational energy. Each run's spin is collinear and fixed. Open shells with no net spin were tried only on dangling bonds in a covalent crystal, or where some moments had turned over by themselves. Holes on separate anions were mostly tried only with parallel spins, so their net spin is undecided.", "known_error": "Against 60 measured levels of pairs, most of them in Si and none a deep one in an oxide, this method's HSE06 missed by 0.09 eV on average and by at most 0.42, so close levels or spins may be in the wrong order, and 14 of the 60 came out metastable or at or beyond a band's edge. Against 18 measured binding energies HSE06 missed by 0.21 eV on average and by at most 0.74, nearly always binding too strongly. Other functionals' values weren't checked against measurements. Levels in wide-gap oxides and nitrides are probably less sure, since they move with the share of exact exchange. The large cell moved about 95% of r²SCAN's levels and bindings by 0.09 eV or less, though it tends to move a layered host's further. Searching 61 defects again, with three times the random moves, found a lower state in HSE06 for 5 of them, by 0.2 to 0.5 eV, and at 7 of 183 stable charges.", "definitions": "The two parts are nearest neighbours of their kinds of site, and an interstitial lies beside its partner or on an atom beside it. A binding energy is the separate parts' energy less the pair's, so it's positive where they attract. At a fixed charge the parts share it in the cheapest way that their counted states allow, which may leave a hole (h⁺) or an electron (e⁻) to the crystal. At a given Fermi level each has its own stable charge, and electrons come and go at that level. A neutral defect is the lowest of its neutral state and its charged ones with their carriers given to the crystal, at the band's edge or self-trapped. Each charge has the lowest sites, shape and spin that were found for it, so a level may join states on unlike sites. Levels are thermodynamic. Stable charges, structures and unlabelled values are HSE06's. A level at or just beyond an edge is of a localised state, and may lie inside the real gap, above all where HSE06's is too narrow. Another functional's values are for the same charges, from its own valence band, and may lie outside its own gap. They're left out where no such state was obtained in it, or its lowest isn't counted. A state isn't counted if a carrier has over 30% of its weight spread on the far half of the atoms, so shallow, hydrogen-like levels are missing, and such a donor or acceptor shows as charged across the gap. Nor is one in which the host breaks down at an extreme charge, by joining its anions with more holes than the parts bring or by further atoms leaving their sites, though most that have a milder charge's shape do count, as do most pairs with v_O at +2. Such states weren't searched in full. A state's energy is its cell's less the perfect cell's, with its electrons exchanged at the valence band's top and no reservoir for its atoms. Its nearest atoms are in Å from its middle. An atom's moment is the spin in its share of the cell, which can be a neighbour's dangling bond's. A small v is a vacancy.", "notes_with_values_in_HSE06_unless_they_name_another_method": [], "band_gap_eV": {"HSE06": 2.24, "r2SCAN": 1.84}, "binding_energies": {"at_fixed_charge": [{"reaction": "Cd_Ga(-1) + Zn_Ga(-1) + 2 h⁺ → Cd_Ga–Zn_Ga(0)", "binding_eV": {"HSE06": 0.24}}, {"reaction": "Cd_Ga(-1) + Zn_Ga(-1) + h⁺ → Cd_Ga–Zn_Ga(-1)", "binding_eV": {"HSE06": 0.13}}, {"reaction": "Cd_Ga(-1) + Zn_Ga(-1) → Cd_Ga–Zn_Ga(-2)", "binding_eV": {"HSE06": -0.35, "r2SCAN": -0.35, "r2SCAN_in_the_large_cell": -0.34}}], "by_fermi_level_in_HSE06": [{"fermi_level": "the valence band's top", "reaction": "Cd_Ga(-1) + Zn_Ga(-1) → Cd_Ga–Zn_Ga(0) + 2 e⁻", "binding_eV": {"HSE06": 0.24}}, {"fermi_level": "mid-gap", "reaction": "Cd_Ga(-1) + Zn_Ga(-1) → Cd_Ga–Zn_Ga(-2)", "binding_eV": {"HSE06": -0.35}}, {"fermi_level": "the conduction band's bottom", "reaction": "Cd_Ga(-1) + Zn_Ga(-1) → Cd_Ga–Zn_Ga(-2)", "binding_eV": {"HSE06": -0.35}}], "between_neutral_defects_in_HSE06": {"binding_eV": {"HSE06": 0.24}, "with_their_carriers_in_the_crystal": ["Cd_Ga(-1)", "Zn_Ga(-1)"]}, "further_apart_in_r2SCAN": {"charge": -2, "about": "Some pairings beyond nearest neighbours, on the nearest pair's kinds of site, each relaxed once at its spin, with no search. A negative energy means that it's bound more strongly.", "pairings": [{"sites_apart_Å": 5.45, "energy_above_the_nearest_pair_eV": {"r2SCAN": -0.12}}]}}, "stable_charges_in_HSE06": [0, -1, -2], "charge_transition_levels": [{"transition": "(0/-1)", "above_valence_band_eV": {"HSE06": 0.11}, "below_conduction_band_in_HSE06_eV": 2.13}, {"transition": "(-1/-2)", "above_valence_band_eV": {"HSE06": 0.49, "r2SCAN": 0.38, "r2SCAN_in_the_large_cell": 0.39}, "below_conduction_band_in_HSE06_eV": 1.75}], "parts_alone": {"Cd_Ga": {"stable_charges_in_HSE06": [-1], "charge_transition_levels": []}, "Zn_Ga": {"stable_charges_in_HSE06": [-1], "charge_transition_levels": []}}, "states": [{"method": "HSE06", "charge": 1, "stable_for_fermi_levels_eV": null, "net_spin_μB": 1, "structure": "One Cd lies on a 4-fold site of Ga, with 3 P at 2.47 to 2.49 Å. One Zn lies on a 4-fold site of Ga, with 4 P at 2.32 to 2.39 Å. Those two atoms are 3.86 Å apart. Of the host's other atoms, these have drawn together: P–P from 3.85 to 2.29 Å. Of the host's other atoms, these have drawn apart: P–Ga from 2.36 to 3.58 Å. Its largest moments, in μB, are 0.15 on P and 0.11 on P.", "energy_eV": {"HSE06": -4005.959}, "of_which_Kumagai_Oba_correction_eV": 0.097}, {"method": "HSE06, with r²SCAN's change to the finer mesh in its energy", "charge": 0, "stable_for_fermi_levels_eV": [0.0, 0.11], "net_spin_μB": 0, "structure": "One Zn lies on a 4-fold site of Ga, with 4 P at 2.34 to 2.42 Å. One Cd lies on a 4-fold site of Ga, with 4 P at 2.48 to 2.55 Å. Those two atoms are 3.79 Å apart.", "energy_eV": {"HSE06": -4006.703}, "of_which_Kumagai_Oba_correction_eV": 0, "nearest_atoms": ["Zn -1.34 -1.34 -0.02", "Cd 1.34 1.34 0.02", "P 0.02 -2.73 -1.33", "P -2.73 0.02 -1.32", "P -0.10 -0.11 1.55", "P -2.70 -2.70 1.43", "P -0.09 2.79 -1.39", "P 2.78 -0.10 -1.38", "P 2.77 2.78 1.52"]}, {"method": "HSE06, with r²SCAN's change to the finer mesh in its energy", "charge": -1, "stable_for_fermi_levels_eV": [0.11, 0.49], "net_spin_μB": 1, "structure": "One Zn lies on a 4-fold site of Ga, with 4 P at 2.34 to 2.39 Å. One Cd lies on a 4-fold site of Ga, with 4 P at 2.48 to 2.55 Å. Those two atoms are 3.82 Å apart. Its largest moments, in μB, are 0.31 on P and 0.11 on P.", "energy_eV": {"HSE06": -4006.596}, "of_which_Kumagai_Oba_correction_eV": 0.094, "nearest_atoms": ["Zn -1.35 0.01 1.35", "Cd 1.35 -0.01 -1.35", "P 0.02 1.33 2.72", "P -2.72 1.33 -0.02", "P -0.09 -1.54 0.10", "P -2.70 -1.43 2.70", "P -0.09 1.39 -2.80", "P 2.80 1.39 0.10", "P 2.78 -1.51 -2.78"]}, {"method": "HSE06, with r²SCAN's change to the finer mesh in its energy", "charge": -2, "stable_for_fermi_levels_eV": [0.49, 2.24], "net_spin_μB": 0, "structure": "One Zn lies on a 4-fold site of Ga, with 4 P at 2.32 to 2.37 Å. One Cd lies on a 4-fold site of Ga, with 4 P at 2.47 to 2.50 Å. Those two atoms are 3.86 Å apart.", "energy_eV": {"HSE06": -4006.11}, "of_which_Kumagai_Oba_correction_eV": 0.379, "nearest_atoms": ["Zn 0.00 -1.36 -1.36", "Cd 0.00 1.36 1.36", "P 1.43 -0.07 -0.07", "P 1.35 -2.73 -2.73", "P -1.38 0.02 -2.70", "P -1.38 -2.70 0.02", "P 1.42 2.82 2.82", "P -1.46 2.81 -0.06", "P -1.46 -0.06 2.81"]}], "search": {"charges_tried": [-4, -3, -2, -1, 0, 1, 2], "r2SCAN_relaxations_in_the_small_cell": 288, "r2SCAN_relaxations_in_the_main_cell": 12, "HSE06_relaxations": 4}, "host_crystal": {"lattice": "relaxed in r²SCAN", "primitive_cell_Å": ["2.7255 -2.7255 0.0000", "-2.7255 0.0000 -2.7255", "2.7255 2.7255 0.0000"], "atoms_Å": ["Ga 0.0000 0.0000 0.0000", "P 1.3628 -1.3628 -1.3627"], "static_permittivity_in_r2SCAN_xx_yy_zz": [11.4, 11.4, 11.4], "supercells": {"small": {"atoms": 64, "nearest_image_Å": 10.9}, "main": {"atoms": 216, "nearest_image_Å": 16.4, "matrix": [[-3, -6, -3], [-3, 0, 3], [-3, 0, -3]], "k_point": [0.23, -0.23, -0.25]}, "large": {"atoms": 512, "nearest_image_Å": 21.8}}}, "run_times": ["search of many r²SCAN relaxations, four at a time, in the small cell, 11 runs (64 atoms): 787 to 2,335 s each on 16 vCPUs (AMD EPYC).", "r²SCAN relaxation, in the main cell, 14 runs: 4 to 9 s each on one H100.", "HSE06 band edges, in the primitive cell (2 atoms): 6 s on 32 vCPUs (AMD EPYC).", "r²SCAN band edges, in the primitive cell, 2 runs (2 atoms): 5 to 24 s each on 32 vCPUs (AMD EPYC).", "HSE06 relaxation, in the main cell, 5 runs: 10 to 29 s each on one H100.", "r²SCAN single point, in the main cell on 2×2×2 k-points, 10 runs: 7 to 13 s each on one H100.", "r²SCAN single point, in the main cell, 4 runs: 4 to 6 s each on one H100.", "r²SCAN relaxation, in the large cell, 4 runs: 11 to 26 s each on one H100."]}